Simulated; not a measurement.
{"property": "XPS core-level shifts at a defect", "host": "zinc-blende AlAs", "formula": "AlAs", "space_group": "F-43m", "defect": "Te on a site of As next to a vacancy of As", "symbol": "Te_As–v_As(0)", "charge": 0, "series": ["Core-level shifts of Te in zinc-blende AlAs", "Core-level shifts of the host's atoms around a guest on a site of As next to a vacancy of As in zinc-blende AlAs"], "method": "Every value is calculated by DFT, and not measured, in the plane-wave PAW program VASP 6.6.1. The cell has 216 sites, on a lattice from r²SCAN in our DFT code, with one mean-value k-point, a cutoff of 320 eV and the PAW files Al_GW, As_GW and Te_GW. The start is the lowest state of this charge in an earlier search of many sites, shapes and spins, in r²SCAN and HSE06. Its relaxation is in the meta-GGA r²SCAN, as a closed shell. That state's bonds, charges and core levels are used to choose at most three atoms, within 5.5 Å of the defect. On that structure, r²SCAN, the screened hybrid HSE06 and the GGA PBEsol give each one's binding energy as the difference of two total energies (ΔSCF), without and with a whole core hole. Its electron leaves the cell, the valence electrons relax, and the atoms and the other core electrons are held. The hole has no spin, and there is no spin–orbit coupling. Such an energy holds a constant of the PAW file, so only its shift is given, from a reference in the same supercell. Our own code aligns each cell with the perfect one by its far atoms' core levels, and takes out the potential of a charged defect's images, as Kumagai and Oba's point charges (Phys. Rev. B 89, 195205) in the crystal's calculated static permittivity. Bader charges are from critic2, with the smooth valence density summed in the whole density's basins, so they can differ from all-electron ones. The warm-ups start from neutral atoms' density, which in a charged cell draws a harmless warning from VASP's mixer (BRMIX).", "definitions": "A positive shift is to a higher binding energy. It's that between two peaks of one sample, with one Fermi level, in the limit of few defects. A defect that moves the Fermi level also moves all the peaks together, which isn't counted. A charged defect's own potential is counted, with no screening by free carriers or by a nearby defect of the other sign. The initial-state part is from the Kohn–Sham core level in the ground state, and the screening part is the rest, which is negative where the electrons screen the hole better than at the reference. The final state is the one that an SCF with a closed shell reached, and there are no satellites, widths or intensities. Few atoms lie beside a dilute defect, so a shift doesn't show that its peak could be seen. A small v is a vacancy.", "lab_check": "This method missed its lab check, whose mark was a mean miss of 25%. On 36 shifts of a host's atom with one or two known bonds changed, r²SCAN's mean miss was 0.63 eV, or 56% of the measured shifts' mean size (59% in HSE06 and 52% in PBEsol). Of the 34 that were measured at 0.3 eV or more, it gave 33 the right sign and 1 almost no shift, but it gave the smaller shift of Si–H in silicon the wrong sign. All are lines of O, C, Si, Ge or As, so no metal's line was checked, and none was measured at a lone defect in a bulk crystal. They are of the same bond at a surface, at an interface or in a film, where its strain, screening and charge differ. Our shift was too large in 13 of the 14 where our defect was charged (mostly O–H), and too small in 15 of the 22 where it was neutral. On 6 shifts between two forms of a guest, mostly in heavily doped or implanted samples, r²SCAN's mean miss was 2.55 eV (89%), with every sign right. Most of that miss is from two shifts in SiO₂ between forms of opposite charge, which it made about 2.5 times too large.", "known_error": "In our tests in r²SCAN, a cell about twice as large moved 35 shifts at 16 charged defects by a mean 0.02 eV (1.5% of their mean size) and at most 0.08, and 12 shifts at 6 neutral ones by a mean 0.04 eV (6%) and at most 0.15, at a deep defect in silicon. A cutoff of 600 eV with harder PAW files for the light elements moved 20 shifts by a mean 0.01 eV (0.7%). Like atoms' core levels in the perfect cells differ by up to 0.04 eV, and mostly by under 0.01, so a shift of under 0.1 eV means little. Searching 61 defects again, with three times the random moves, found a lower state at 7 of their 183 stable charges (4%).", "notes": ["In r²SCAN 0.06 electrons lie in Bader basins with no nucleus, in the vacancy or in bonds, and no atom's charge counts them.", "With one k-point, atoms that should be alike beside a deep defect in silicon can differ in their places and shifts, and the most shifted of them is the one given. This host has shown the same error.", "In our tests on a few gas molecules, the frozen core of this PAW file for Al put two Al 2p shifts a mean 0.15 eV (12%) off all-electron ΔSCF's in PySCF.", "This PAW file for As freezes the shallow 3d shell that holds the hole, which can put its shifts off, above all beside O or F. "], "lines": [{"line": "Te 3d", "atom": "Te1", "which": "the defect's own Te", "neighbours_in_r²SCAN": "4 Al at 2.67 to 3.10 Å", "Bader_charge_in_r²SCAN_e": -1.35, "against": "the line of Te_As(+1) in the same crystal", "shift_eV": {"r²SCAN": -0.57, "HSE06": -0.56, "PBEsol": -0.53}, "agreement_between_methods": "The three methods agree on the sign. They span 0.04 eV, or 7% of their mean size.", "parts_in_r²SCAN_eV": {"initial_state": -0.48, "screening": -0.09}, "alignment_and_images_included_in_r²SCAN_eV": -0.27, "reference_sites_in_r²SCAN": [{"neighbours": "4 Al at 2.69 Å", "Bader_charge_e": -1.42}]}, {"line": "Al 2p", "atom": "Al2", "which": "the Al whose bonds the defect changes most, or one of several such, which is on or near a site of its own, 2.0 Å from the nearest part of the defect", "neighbours_in_r²SCAN": "2 As at 2.48 to 2.49 Å, 1 Al at 2.72 Å and 1 Te at 3.10 Å", "Bader_charge_in_r²SCAN_e": 1.03, "against": "the line of Al in the perfect crystal", "shift_eV": {"r²SCAN": 0.04, "HSE06": 0.15, "PBEsol": 0.1}, "agreement_between_methods": "The three methods don't settle the sign, as at least one is within 0.1 eV of zero. They span 0.11 eV.", "parts_in_r²SCAN_eV": {"initial_state": 0.2, "screening": -0.16}, "alignment_and_images_included_in_r²SCAN_eV": -0.01, "reference_sites_in_r²SCAN": [{"neighbours": "4 As at 2.46 Å", "Bader_charge_e": 1.99}]}, {"line": "As 3d", "atom": "As18", "which": "of the As at and around the defect, the one with the largest initial-state shift, which is on or near a site of its own, 4.1 Å from the nearest part of the defect", "neighbours_in_r²SCAN": "4 Al at 2.44 to 2.46 Å", "Bader_charge_in_r²SCAN_e": -1.99, "against": "the line of As in the perfect crystal", "shift_eV": {"r²SCAN": -0.2, "HSE06": -0.2, "PBEsol": -0.18}, "agreement_between_methods": "The three methods agree on the sign. They span 0.02 eV, or 10% of their mean size.", "parts_in_r²SCAN_eV": {"initial_state": -0.15, "screening": -0.05}, "alignment_and_images_included_in_r²SCAN_eV": -0.01, "reference_sites_in_r²SCAN": [{"neighbours": "4 Al at 2.46 Å", "Bader_charge_e": -1.99}]}], "structure_in_r²SCAN": {"shape": "One Te lies on a 4-fold site of As, with 4 Al at 2.67 to 3.10 Å. A 4-fold site of As is empty, 3.74 Å from the Te. Of the host's other atoms, these have drawn together: Al–Al from 4.02 to 2.72 Å.", "largest_force_eV_per_Å": 0.03, "triplet_above_the_closed_shell_at_this_structure_and_k_point_eV": 1.21, "nearest_and_most_shifted_atoms": {"columns": "atom, x, y and z (Å from the defect's middle), Bader charge (e), and initial-state shift (eV; Al 2p, As 3d and Te 3d) from its own site in the perfect crystal, or for one of the defect's own atoms from its reference", "rows": ["Te1 0.044 1.321 -1.321 -1.35 -0.48", "Al2 1.626 -0.564 0.565 +1.03 +0.20", "Al3 -1.533 -2.345 0.275 +1.32 +0.10", "Al4 -1.534 -0.274 2.345 +1.32 +0.10", "Al5 1.553 -2.490 2.490 +1.62 -0.10", "Al6 -1.571 0.005 -2.994 +1.97 +0.21", "Al7 -1.571 2.995 -0.004 +1.97 +0.21", "Al8 1.449 2.968 -2.969 +1.96 +0.37", "As9 -0.129 1.294 3.954 -1.92 +0.08", "As10 -0.127 -3.955 -1.293 -1.92 +0.08", "As11 0.034 -3.977 3.974 -1.94 +0.07", "As12 2.819 -1.356 -1.465 -1.99 -0.03", "As13 2.819 1.468 1.357 -1.99 -0.03", "As14 -2.950 -1.317 -1.490 -1.99 -0.04", "As15 -2.951 1.493 1.318 -1.99 -0.05", "As16 -2.916 -4.118 1.336 -1.98 -0.11", "As17 2.876 -1.314 4.195 -1.99 -0.15", "As18 2.875 -4.197 1.312 -1.99 -0.15", "As19 -0.051 4.344 -4.345 -1.98 +0.14", "Al20 -4.362 -2.772 2.774 +1.99 -0.18"]}, "references": {"Te_As(+1)": "One Te lies on a 4-fold site of As, with 4 Al at 2.69 Å."}, "primitive_cell_Å": ["2.8394 -2.8394 0.0000", "-2.8394 0.0000 -2.8393", "2.8394 2.8394 0.0000"], "supercell_matrix": [[-3, -6, -3], [-3, 0, 3], [-3, 0, -3]], "nearest_image_Å": 17}, "run_times": ["r²SCAN relaxation in VASP, with core levels and a triplet's single point, 2 runs (215 to 216 atoms): 1,041 to 1,161 s each on 16 vCPUs (AMD EPYC, Intel Xeon).", "r²SCAN relaxation of the perfect cell in VASP, with core levels (216 atoms): 472 s on 16 vCPUs (AMD EPYC).", "r²SCAN single point in VASP, and its Bader charges in critic2, 3 runs (215 to 216 atoms): 317 to 422 s each on 16 vCPUs (AMD EPYC).", "r²SCAN single points without a core hole and with each, in VASP, from a semilocal warm-up, 4 runs (215 to 216 atoms): 561 to 1,212 s each on 16 vCPUs (AMD EPYC, Intel Xeon).", "HSE06 single point without a core hole, in VASP, from a semilocal warm-up, 3 runs (215 to 216 atoms): 947 to 1,515 s each on 16 vCPUs (AMD EPYC).", "HSE06 single point with a core hole, in VASP, from a semilocal warm-up, 6 runs (215 to 216 atoms): 1,113 to 1,848 s each on 16 vCPUs (AMD EPYC, Intel Xeon).", "PBEsol single points without a core hole and with each, in VASP, from a semilocal warm-up, 4 runs (215 to 216 atoms): 235 to 538 s each on 16 vCPUs (AMD EPYC).", "PBEsol single point without a core hole, in VASP, from a semilocal warm-up (216 atoms): 310 s on 16 vCPUs (AMD EPYC)."]}